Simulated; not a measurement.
{"formula": "Ca3Al3SbSi2O14", "space_group": "P321", "property": "Seebeck coefficient against doping and temperature", "of": {"carriers": "electrons"}, "method": {"name": "Boltzmann equation at a constant relaxation time, on HSE06's bands with spin–orbit coupling, as our own script fitted them to its levels and r²SCAN's", "program": "The DFT code and BoltzTraP2 26.3.1", "known_error": "In our only tests with gaps over 1 eV in r²SCAN, on three oxides and TiCoSb, whose gaps reach 2.2 eV, it fell short of all 14 measured coefficients, typically by a third."}, "notes": ["BoltzTraP2 interpolated the bands from 52 k-points that symmetry leaves distinct, and misses further points near the edges by about 2 meV.", "Each mass is that of one parabolic band with as many electrons and the same conductivity or Seebeck coefficient.", "The values without an axis are for grains of all orientations side by side.", "While one sign of carrier conducts, the coefficient depends on how the relaxation time changes with energy, and not on its length. The second set of values has scattering in proportion to the density of states, which in doped crystals missed measurements by more, nearly always falling short, and sometimes had the wrong sign.", "The highest power factor is sought among the dopings of 10¹⁷ to 10²¹ per cm³ that give the coefficient the carriers' own sign, and leave the Fermi level within 0.5 eV of the gap.", "Doping only moves the Fermi level in the static crystal's bands, which is crude at 10²¹ per cm³. Phonon drag and polarons are left out, and whether the crystal can be so doped or so heated isn't calculated.", "The remaining notes are on the crystal's structure and ground state.", "The gap in r²SCAN is typically 20 to 30% too narrow, by our tests."], "caution": "Some of these results are doubtful; see the notes after them.", "values": {"net_doping_per_cm3": [1e+18, 1e+19, 1e+20, 1e+21], "seebeck_coefficient_microvolt_per_K": {"300 K": [-403, -213, -69, null], "600 K": [-494, -298, -125, null], "900 K": [-547, -350, -166, null]}, "seebeck_coefficient_with_scattering_by_density_of_states_microvolt_per_K": {"300 K": [-353, -168, -42, null], "600 K": [-443, -249, -84, null], "900 K": [-494, -298, -118, null]}, "seebeck_coefficient_by_axis_microvolt_per_K": {"a": {"300 K": [-403, -212, -68, null], "600 K": [-493, -298, -124, null], "900 K": [-546, -349, -165, null]}, "c": {"300 K": [-404, -213, -69, null], "600 K": [-495, -300, -126, null], "900 K": [-550, -353, -170, null]}}, "conductivity_over_relaxation_time_1e18_per_ohm_m_s": {"300 K": [0.055, 0.55, 5.2, null], "600 K": [0.053, 0.53, 5.0, null], "900 K": [0.05, 0.5, 4.8, null]}, "conductivity_over_relaxation_time_by_axis_1e18_per_ohm_m_s": {"a": {"300 K": [0.055, 0.55, 5.1, null], "600 K": [0.053, 0.53, 5.0, null], "900 K": [0.05, 0.5, 4.7, null]}, "c": {"300 K": [0.055, 0.55, 5.2, null], "600 K": [0.053, 0.53, 5.1, null], "900 K": [0.051, 0.51, 4.9, null]}}, "fermi_level_above_the_conduction_band_bottom_eV": {"300 K": [-0.06, 0.01, 0.15, null], "600 K": [-0.17, -0.04, 0.13, null], "900 K": [-0.3, -0.12, 0.1, null]}, "conductivity_mass_in_electron_masses": {"300 K": [0.51, 0.51, 0.55, null], "600 K": [0.53, 0.54, 0.56, null], "900 K": [0.56, 0.56, 0.59, null]}, "seebeck_mass_in_electron_masses": {"300 K": [0.5, 0.5, 0.51, null], "600 K": [0.5, 0.5, 0.51, null], "900 K": [0.51, 0.51, 0.51, null]}, "highest_power_factor_over_relaxation_time_1e10_W_per_m_K2_s": {"300 K": 2.9, "600 K": 7.8, "900 K": 13}, "doping_at_that_power_factor_per_cm3": {"300 K": 3e+19, "600 K": 8e+19, "900 K": 1e+20}, "seebeck_coefficient_at_that_power_factor_microvolt_per_K": {"300 K": -130, "600 K": -137, "900 K": -145}, "gap_of_these_bands_eV": 5.99}, "structure": {"cell": {"a": 8.019, "c": 4.92}, "sites": [["Ca", "3e", 0.4254, 0, 0], ["Al", "3f", 0.7441, 0, 0.5], ["Sb", "1a", 0, 0, 0], ["Si", "2d", "1/3", "2/3", 0.4586], ["O", "2d", "1/3", "2/3", 0.7836], ["O", "6g", 0.0928, 0.227, 0.7608], ["O", "6g", 0.1562, 0.6849, 0.323]], "relaxed_in": "r²SCAN", "starting_structure": "a calculated one from the Materials Cloud three-dimensional crystals database, as copied in the data set Massive Atomic Diversity"}, "ground_state": {"method": "r²SCAN", "program": "dft", "energy_above_hull_meV_per_atom": 3, "magnetic_order": "none"}, "notes_on_the_results": {"notes": ["The bands are r²SCAN's, corrected by a fit to HSE06's own levels at 36 k-points. Near the edges the fit misses a point that is left out of it by about 2 meV, on average.", "The bands have a gap of 5.99 eV, against a gap of 4.90 eV in r²SCAN with spin–orbit coupling.", "Within 0.3 eV of their bottom, the conduction bands have minima at Γ (one valley).", "A null Seebeck coefficient at one doping is where the Fermi level would lie over 0.5 eV beyond the gap, which wasn't calculated."]}, "run_times": {"this_property": ["r²SCAN+SOC single point with band energies, 5 runs (23 atoms, 36 k-points): from 15 s (bands at 3 k-points) to 58 s (bands at 58 k-points) on 16 vCPUs (AMD EPYC), summing to 2.3 min.", "Gaussian-process model of a hybrid's correction to the bands, 3 runs: 1 s each on 4 vCPUs (Intel Xeon), summing to 3 s.", "HSE06+SOC single point with band energies, 2 runs (23 atoms, 16 k-points, light settings): 7.0 min (bands at 12 k-points) and 8.2 min (bands at 18 k-points) on 16 vCPUs (AMD EPYC).", "BoltzTraP2, band interpolation and Boltzmann transport (23 atoms, 30 bands, 52 irreducible k-points): 7 s on 4 vCPUs (Intel Xeon).", "BoltzTraP2, band interpolation and search for valleys (23 atoms, 30 bands, 52 irreducible k-points): 2 s on 4 vCPUs (Intel Xeon).", "Together these used 4.7 vCPU-hours."]}}